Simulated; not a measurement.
{"step": "cyclo[CH(SiH)CHCHCHCH]* → (Cp)* + SiH*", "abbreviations": {"Cp": "cyclopentadienyl, C5H5"}, "face": "CsCl-type RuSi(110)", "about": "Part of a network of reactions for the thermal atomic layer deposition of RuSi on itself. The slab was cut from the crystal at rev-vdW-DF2's lattice (a = 2.931 Å), and is 6.3 Å thick, with its lowest 50% of atoms held and Ru and Si outermost. In rev-vdW-DF2 it had the lowest surface energy of 8 endings of 5 low-index faces that aren't polar, each in its smallest cell, at chemical potentials midway between those of the film's equilibria with its two neighbouring solids. In rev-vdW-DF2's tests of this slab with Cl, CO and an adatom, a finer k-mesh than the energies' moved an energy of adsorption by up to 0.03 eV (1.5%), a wider cell (where the site was the same) by 0.02 eV (1.1%), and more held layers by 0.04 eV (2.2%), where the percentages are of those energies' mean size. The film is taken to be this form of the crystal, though it may grow in another, or be amorphous.", "method": "Plane-wave PAW DFT in our DFT code. rev-vdW-DF2 made the structures and vibrations, from starts that learned potentials proposed, and r²SCAN+rVV10, optB88-vdW and RPBE are single points on those structures. optB88-vdW is close kin to rev-vdW-DF2, so their agreement shows little, and RPBE has no dispersion, so it binds large fragments too weakly. A star marks what is adsorbed. Each fragment is alone in its cell on a clean face, where a film that grows is crowded and rough. Energies are electronic, with no zero-point energy unless they say so. The slab is Ru32Si32, with its lowest 32 atoms held, in a cell of 0.97 nm² by 22.5 Å, with a dipole correction. Its k-mesh is 2×2 shifted for structures and 3×3 for energies, which are extrapolated from a Gaussian smearing of 0.2 eV. Each energy had a search for lower electronic states. rev-vdW-DF2's also tested for a magnet, and the other methods have spin only where it found one. Wavenumbers are with the slab held still, so by the reduced mass the stretch of a bond to one of its atoms is too low, by up to about half where that atom is much the lighter. Reactants and products are each at their lowest found, and apart, from runs that aren't among those timed here. Atoms count as bonded within 1.22 times the sum of their covalent radii plus 0.1 Å, and hollows of different stacking aren't told apart.", "search": "The learned potential PET-MAD began 18 scans and 40 guesses with the bonds half made, and refined the lowest, which it also tried at 24 other places. Another learned potential climbed from 32 copies of the lowest tops. DFT tried 3 of the lowest paths, and a lower one may exist. Moves between sites and conformers are taken to be faster than the step. One calculator jumped between all these structures, which is the likely cause of any warning on its trajectory's energy.", "known_errors": ["Against 15 barriers of small molecules on Ru, Rh, Ir and NiAl, derived from measurements (three are those of functionals that match molecular beams, one of them RPBE), the mean absolute error was 0.41 eV (46% of the mean size) in rev-vdW-DF2, 0.50 (55%) in r²SCAN+rVV10, 0.35 (39%) in optB88-vdW and 0.16 (18%) in RPBE. On average rev-vdW-DF2 put the 7 from the gas 0.56 eV (77%) too low, the 5 splittings on the surface 0.29 eV (31%) too low and the 3 recombinations 0.28 eV (22%) too high. In rev-vdW-DF2, 29 differences between them of over 0.2 eV (0.87 on average) were 58% off, and 86% had the right sign. So rev-vdW-DF2 missed our pass mark (0.2 eV and 25%, with differences under 50% off and 85% right in sign). RPBE met it. Trends between faces are barely tested. No measured case had a halogen, a precursor or a large ligand, or was on Mo or a silicide.", "A random 162 steps were searched again on PET-MAD alone, about three times as hard and from another seed. In rev-vdW-DF2 its top was over 0.1 eV lower (about 14% of a typical barrier) in 24, and that much higher in 11. Only 10 of the lower ones were converged saddles that lead to the products, and those were at most 0.5 eV lower.", "As a test of the program alone, VASP made r²SCAN+rVV10 single points on the same structures for 1099 steps of smaller fragments without spin. Its barriers differed from our DFT code's by a mean 0.004 eV (0.6% of their mean size), and by at most 0.03."], "outcome": "The top is a saddle that was converged on DFT's forces, with a negative curvature along its mode. DFT relaxations from its two sides gave the structures before and after it. Those could stop at 0.05 eV/Å, so either may be a shelf and no true minimum.", "top_above_the_reactants_eV": {"rev-vdW-DF2": 0.71, "r²SCAN+rVV10": 0.72, "optB88-vdW": 0.72, "RPBE": 0.71, "range": "0.01 eV, 1% of their mean size (0.01 eV without RPBE)"}, "reaction_energy_eV": {"rev-vdW-DF2": 0.53, "r²SCAN+rVV10": 0.54, "optB88-vdW": 0.51, "RPBE": 0.51, "range": "0.03 eV, 6% of their mean size (0.03 eV without RPBE)", "signs": "agree"}, "rates": {"about": "By transition-state theory, at kT/h over the highest in free energy of the top and the two sides, with no tunnelling, diffusion or count of equivalent paths. Where two fragments meet, a constant is per site, and is to be multiplied by both coverages. The adsorbate's atoms vibrate harmonically on a rigid slab, with imaginary modes and those under 50 cm⁻¹ raised to that, which understates the entropy of what is loosely bound.", "°C": [200, 300, 400], "forward": {"rev-vdW-DF2_zero_point_change_to_the_top_eV": -0.02, "rev-vdW-DF2_prefactor_over_the_top_at_300_°C_per_s": "6.4e+12", "log10_rate_constant_per_s": {"rev-vdW-DF2": [5.5, 6.8, 7.7], "r²SCAN+rVV10": [5.3, 6.7, 7.6], "optB88-vdW": [5.4, 6.7, 7.7], "RPBE": [5.4, 6.8, 7.7], "range": [0.2, 0.1, 0.1], "range_without_RPBE": [0.2, 0.1, 0.1]}}, "backward": {"rev-vdW-DF2_zero_point_change_to_the_top_eV": 0.0, "rev-vdW-DF2_prefactor_over_the_top_at_300_°C_per_s": "2.0e+12", "log10_rate_constant_per_s": {"rev-vdW-DF2": [10.3, 10.7, 10.9], "r²SCAN+rVV10": [10.4, 10.7, 10.9], "optB88-vdW": [10.1, 10.5, 10.7], "RPBE": [10.2, 10.5, 10.8], "range": [0.3, 0.2, 0.2], "range_without_RPBE": [0.3, 0.2, 0.2]}}}, "in_rev-vdW-DF2": {"apart": {"cyclo[CH(SiH)CHCHCHCH]*": "Si to 2 Ru and 1 Si; C to 1 Ru (×4)", "(Cp)*": "C to 1 Ru (×4); C to 1 Si", "SiH*": "Si to 2 Ru and 1 Si"}, "along_the_path": {"before": {"eV_against_the_top_on_the_structures_mesh": -0.74, "parting_Si1–C3_Å": 1.98, "bonded": "Si to 2 Ru and 1 Si; C to 1 Ru (×4)"}, "top": {"eV_against_the_top_on_the_structures_mesh": 0.0, "parting_Si1–C3_Å": 2.71, "bonded": "Si to 2 Ru and 2 Si; C to 1 Si; C to 1 Ru (×4)"}, "after": {"eV_against_the_top_on_the_structures_mesh": -0.03, "parting_Si1–C3_Å": 3.15, "bonded": "Si to 2 Ru and 2 Si; C to 1 Si; C to 1 Ru (×4)"}}, "at_the_top": {"bonds_to_the_slab_Å": {"Si1–Ru(s)": [2.32, 2.32], "Si1–Si(s)": [2.55, 2.7], "C3–Si(s)": [2.02], "C5–Ru(s)": [2.32], "C7–Ru(s)": [2.33], "C9–Ru(s)": [2.33], "C11–Ru(s)": [2.32]}, "own_bonds_Å": {"Si1–H2": 1.5, "C3–C5": 1.5, "C5–C7": 1.42, "C7–C9": 1.48, "C3–C11": 1.5, "C9–C11": 1.42}, "bader_charge_e": -0.23, "bader_charges_e": {"Si1": 1.11, "C3": -0.52, "C5": -0.12, "C7": -0.12, "C9": -0.12, "C11": -0.12}, "work_function_eV": {"clean": 5.14, "with_it": 4.17}, "d_band_centre_of_the_bonded_atoms_when_clean_eV": -1.33, "largest_move_of_a_slab_atom_Å": 0.35, "wavenumbers_cm-1": "69 135 148 181 239 248 325 344 373 470 563 566 590 753 758 777 781 864 898 900 944 958 989 1036 1046 1182 1229 1306 1342 1389 2054 2968 3094 3102 3113 3116", "structure_Å": "Si1 0.00 0.00 1.71; H2 -0.16 0.11 3.20; C3 2.16 -1.53 2.31; H4 1.63 -1.15 3.20; C5 3.59 -1.08 2.22; H6 3.92 -0.11 2.59; C7 4.43 -2.22 2.15; H8 5.47 -2.25 2.45; C9 3.57 -3.43 2.15; H10 3.94 -4.41 2.45; C11 2.22 -3.03 2.22; H12 1.41 -3.66 2.59; Si(s) -1.70 1.20 -0.02; Si(s) 1.76 -1.24 0.35; Ru(s) -0.76 -1.24 -0.09; Ru(s) 0.92 1.13 -0.09; Ru(s) 4.30 -1.28 0.02; Ru(s) 2.64 -3.63 0.02"}}, "doubts": ["Some of these results are doubtful; see the notes after them."], "notes_on_the_results": {"doubts": ["On a rigid slab the saddle has no imaginary mode, so its lowest one is left out of the rates."]}, "run_times": ["a search for a fragment's poses with the learned potential PET-MAD (76 atoms): 366 s on 16 vCPUs (AMD EPYC).", "a search for a step's saddles with the learned potential PET-MAD (76 atoms): 429 s on 16 vCPUs (AMD EPYC).", "rev-vdW-DF2 search for a saddle and its ends in our DFT code, with the learned potential PET-MAD choosing the steps, 2 runs (76 atoms): 242 to 343 s each on 16 vCPUs (AMD EPYC).", "rev-vdW-DF2 relaxation of a slab in our DFT code (64 atoms): 22 s on 16 vCPUs (AMD EPYC).", "rev-vdW-DF2 single point on a slab in our DFT code, with a search for lower electronic states, 3 runs (64 to 76 atoms): 13 to 255 s each on 16 vCPUs (AMD EPYC, Intel Xeon).", "r²SCAN+rVV10 single point on a slab in our DFT code, with a search for lower electronic states, 2 runs (64 to 76 atoms): 57 to 71 s each on 16 vCPUs (AMD EPYC).", "optB88-vdW single point on a slab in our DFT code, with a search for lower electronic states, 2 runs (64 to 76 atoms): 25 to 27 s each on 16 vCPUs (AMD EPYC).", "RPBE single point on a slab in our DFT code, with a search for lower electronic states, 2 runs (64 to 76 atoms): 15 to 22 s each on 16 vCPUs (AMD EPYC).", "searches for saddles and their ends with a learned potential, and not DFT (76 atoms): 7 s on one shared H100.", "rev-vdW-DF2 force constants of an adsorbate by finite differences in our DFT code, 2 runs (76 atoms): 289 to 436 s each on 16 vCPUs (AMD EPYC)."]}